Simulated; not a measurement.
{"formula": "AgC2N3", "space_group": "Pnma", "property": "relaxed structure and formation energy", "method": {"name": "r²SCAN+rVV10", "program": "dft", "known_error": "On crystals of molecules or chains in our tests, it missed measured formation enthalpies by 0.07 eV per atom and volumes by 3% on average. Its competing phases and elements may have used any of our builds. Put on one zero, their energies agreed within 0.13 meV per atom in nine of ten, but about one magnetic run in fifty ended in another state."}, "notes": ["The hull is built from a list of measured and predicted phases of these elements, in the same method. Most of those were relaxed by a learned potential and then loosely by DFT, which in a few left the potential's cell as it was.", "In our tests the cohesive energies of 22 transition metals missed by 0.4 eV per atom on average, and a compound carries its elements' errors in proportion.", "A label such as C1 counts that element's sites, in the structure's order.", "The formation energy is relative to fcc Ag, graphite and N₂ molecules.", "The gap in r²SCAN+rVV10 is typically 20 to 30% too narrow, by our tests."], "caution": "Some of these results are doubtful; see the notes after them.", "values": {"formation_energy_eV_per_atom": 0.399, "energy_above_hull_meV_per_atom": 423, "cohesive_energy_eV_per_atom": 5.1, "band_gap_eV": 3.77, "gap_is_direct": false, "least_direct_gap_eV": 3.91, "density_g_per_cm3": 3.51, "volume_Å3_per_atom": 13.72, "magnetic_order": "none", "dimensions_of_bonding": 1, "is_polar": false, "nearest_neighbours_Å": {"C–N": 1.17, "Ag–N": 2.08}, "neighbours": {"Ag": "6 N (2 at 2.08 to 2.09 and 4 at 2.91 to 2.93 Å, the nearest two 173° apart)", "C1": "2 N at 1.17 and 1.29 Å (171° apart)", "C2": "2 N at 1.17 and 1.28 Å (173° apart)", "N1": "1 C at 1.17 Å and 1 Ag at 2.09 Å (C–N–Ag 155°)", "N2": "2 C at 1.28 and 1.29 Å (127° apart) and 2 Ag at 2.91 Å", "N3": "1 C at 1.17 Å and 3 Ag (1 at 2.08 and 2 at 2.93 Å)"}, "shortest_distances_of_other_pairs_Å": {"Ag–C": 3.19, "Ag–Ag": 3.35}, "lowest_mixture_of_other_formulas": [{"formula": "N2", "space_group": "P4_2/mnm", "share_of_atoms": 0.5, "formation_energy_eV_per_atom": -0.047, "structure_is_from": "the Materials Project"}, {"formula": "C", "share_of_atoms": 0.333}, {"formula": "Ag", "share_of_atoms": 0.167}], "energy_above_that_mixture_meV_per_atom": 423}, "measured": ["Measured: volume 14.53 Å³/atom (diffraction)."], "structure": {"cell": {"a": 16.017, "b": 3.399, "c": 6.049}, "sites": [["Ag", "4c", 0.0815, 0.25, 0.103], ["C", "4c", 0.2753, 0.25, 0.9806], ["C", "4c", 0.4109, 0.25, 0.1092], ["N", "4c", 0.2025, 0.25, 0.972], ["N", "4c", 0.3553, 0.25, 0.9564], ["N", "4c", 0.4675, 0.25, 0.2307]], "relaxed_in": "r²SCAN+rVV10", "before_relaxation": {"source": "a calculated one from the Materials Project", "space_group": "Pnma", "cell": {"a": 16.139, "b": 3.803, "c": 6.234}, "sites": [["Ag", "4c", 0.0872, 0.25, 0.1092], ["C", "4c", 0.2804, 0.25, 0.9923], ["C", "4c", 0.4151, 0.25, 0.1192], ["N", "4c", 0.2075, 0.25, 0.9852], ["N", "4c", 0.3598, 0.25, 0.9691], ["N", "4c", 0.4702, 0.25, 0.2435]]}}, "notes_on_the_results": {"notes": ["A learned potential took the relaxation's first steps, and DFT finished it. Its relaxation looked for no distortion of lower symmetry, except any that an order of spins or orbitals brings. A separate calculation of its harmonic phonons, in the same method, gave an imaginary mode. That may mean that the crystal would distort at 0 K. These values are for the structure as given.", "Through its 6 N, Ag shares edges with 4 Ag. That count leaves out C.", "The strongest bonds, judged by their lengths, form chains, and the shortest contact between those is Ag–N at 2.91 Å.", "Another structure of this formula, one from the Materials Project in space group P3_121, lies 11 meV per atom below the crystal. That structure has a formation energy of 0.388 eV per atom and 13.3 Å³ per atom, and is listed with 18 atoms in its primitive cell. On its own mesh of k-points, that structure's gap is 3.5 eV in r²SCAN+rVV10. The Materials Project or the COD lists a sample in that space group.", "No moments survive from a start with parallel spins.", "The band gap is indirect, from Γ to a point near k = (0, 0.49, 0). The least direct gap lies at a point near k = (0, 0.47, 0.45). Here k is in the reciprocal axes of the conventional cell."]}, "run_times": {"relaxation_and_ground_state": ["r²SCAN+rVV10 single point (24 atoms, 30 k-points, spin-polarised): 20 s on 4 vCPUs (Intel Xeon Platinum 8488C).", "r²SCAN+rVV10 relaxation, 2 runs (24 atoms): 23 s (120 k-points, 2 steps) and 30 s (30 k-points, 9 steps) on 4 vCPUs (Intel Xeon).", "r²SCAN+rVV10 single point with band energies, 5 runs (24 atoms, 30 k-points): from 7 s (bands at 7 k-points) to 29 s (bands at 26 k-points) on 4 vCPUs, summing to 73 s.", "Together these used 9.7 vCPU-minutes."]}}